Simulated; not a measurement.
{"formula": "KBiHgF6", "space_group": "P-31c", "property": "relaxed structure and formation energy", "method": {"name": "r²SCAN", "program": "dft", "known_error": "On oxides and halides in our tests, it missed measured formation enthalpies by 0.07 eV per atom and volumes by 1% on average. Its competing phases and elements may have used any of our builds. Put on one zero, their energies agreed within 0.13 meV per atom in nine of ten, but about one magnetic run in fifty ended in another state."}, "notes": ["A learned potential took the relaxation's first steps, and DFT finished it. No distortion of lower symmetry was looked for, except any that an order of spins or orbitals brings, so the crystal may be unstable against one.", "The values with spin–orbit coupling rest on a further run, with no atom moved. All the others leave it out. In our tests on four compounds of Pb, formation energies lay 0.12 eV per atom below measured enthalpies on average without the coupling, and 0.03 below with it.", "The hull is built from a list of measured and predicted phases of these elements, in the same method. Most of those were relaxed by a learned potential and then loosely by DFT, which in a few left the potential's cell as it was.", "Without spin–orbit coupling, which lowers free atoms of Tl, Pb, Bi and Po, the cohesive energy is too high.", "The formation energy is relative to bcc K, rhombohedral Bi, solid Hg and F₂ molecules.", "Our list of phases has no other structure of this formula, so none was compared."], "caution": "Some of these results are doubtful; see the notes after them.", "structure": {"cell": {"a": 6.255, "c": 10.139}, "sites": [["K", "2b", 0, 0, 0], ["Bi", "2c", "1/3", "2/3", 0.25], ["Hg", "2d", "2/3", "1/3", 0.25], ["F", "12i", 0.0057, 0.3666, 0.1385]], "relaxed_in": "r²SCAN", "before_relaxation": {"source": "a calculated one from the Alexandria database", "space_group": "P-31c", "cell": {"a": 6.327, "c": 10.354}, "sites": [["K", "2b", 0, 0, 0], ["Bi", "2c", "1/3", "2/3", 0.25], ["Hg", "2d", "2/3", "1/3", 0.25], ["F", "12i", 0.0082, 0.3688, 0.1388]]}}, "values": {"formation_energy_eV_per_atom": -2.31, "energy_above_hull_meV_per_atom": 91, "cohesive_energy_eV_per_atom": 3.3, "band_gap_eV": 3.87, "gap_is_direct": false, "least_direct_gap_eV": 3.93, "density_g_per_cm3": 5.44, "volume_Å3_per_atom": 19.08, "magnetic_order": "none", "formation_energy_with_spin_orbit_eV_per_atom": -2.238, "band_gap_with_spin_orbit_eV": 3.8, "least_direct_gap_with_spin_orbit_eV": 3.8, "dimensions_of_bonding": 3, "is_polar": false, "nearest_neighbours_Å": {"Bi–F": 2.27, "Hg–F": 2.32, "K–F": 2.67}, "neighbours": {"K": "6 F at 2.67 Å [KF₆ octahedron, angles 85 to 95°]", "Bi": "6 F at 2.27 Å [BiF₆ octahedron, angles 77 to 97°]", "Hg": "6 F at 2.32 Å [HgF₆ octahedron, angles 75 to 98°]", "F": "1 Bi at 2.27 Å, 1 Hg at 2.32 Å (Bi–F–Hg 104°) and 1 K at 2.67 Å"}, "shortest_distances_of_other_pairs_Å": {"Bi–Hg": 3.61}, "lowest_mixture_of_other_formulas": [{"formula": "KBiF4", "space_group": "Pnma", "share_of_atoms": 0.667, "formation_energy_eV_per_atom": -2.795, "structure_is_by_analogy": true}, {"formula": "HgF2", "space_group": "Fm-3m", "share_of_atoms": 0.333, "formation_energy_eV_per_atom": -1.614, "structure_is_from": "the Materials Project"}], "energy_above_that_mixture_meV_per_atom": 91}, "notes_on_the_results": {"notes": ["Through its 6 F, Bi shares edges with 3 Hg. Through its 6 F, Hg shares edges with 3 Bi. That count leaves out K.", "No moments survive from a start with parallel spins.", "The band gap is indirect, from M to a point near k = (0.28, −0.14, 0.02). The least direct gap lies at a point near k = (0.36, 0, 0). Here k is in the reciprocal axes of the conventional cell.", "Spin–orbit coupling narrows the gap in r²SCAN little, if at all. In our tests on such compounds of Pb, Bi or Po, that gap was typically 20 to 30% narrower than HSE06's, which may itself be too wide."]}, "run_times": {"relaxation_and_ground_state": ["The learned potential PET-MAD, first guess at the structure, which DFT may not use (18 atoms): 15 s on 4 vCPUs (AMD EPYC).", "r²SCAN single point, 3 runs (18 atoms): from 17 s (32 k-points) to 32 s (144 k-points) on 4 vCPUs (Intel Xeon), summing to 79 s.", "r²SCAN relaxation (18 atoms, 48 k-points, 8 steps): 5 s on 16 vCPUs (AMD EPYC).", "r²SCAN single point with band energies, 2 runs (18 atoms, 48 k-points): 5 s (bands at 51 k-points) and 13 s (bands at 39 k-points) on 16 vCPUs.", "r²SCAN+SOC single point with band energies (18 atoms, 32 k-points, bands at 9 k-points): 13 s on 16 vCPUs (Intel Xeon).", "Together these used 16 vCPU-minutes."]}}